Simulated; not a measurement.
{"formula": "Nb3In", "space_group": "Pm-3n", "property": "optical response and colour of a metal", "method": {"name": "r²SCAN", "program": "dft", "known_error": "In our tests on 21 metals, its reflectance near 633 nm missed the measured one by 4 percentage points in the median, but by 19 to 28 in copper, TiN and AuAl₂, and in an earlier test by 38 in VN."}, "notes": ["The spectrum is that of independent particles, without local fields or spin–orbit coupling. The free electrons' damping isn't calculated, but taken as 0.1 eV. The transitions between bands are smeared by 0.1 eV, and their lifetimes, which would smooth peaks and dips, are left out.", "A reflectance is a flat surface's at normal incidence, and the colour is that of its mirror reflection in daylight. They and ε are means over polarisations. The film is free-standing and has that mean ε, and the sunlight is AM1.5G. The sphere is far smaller than the wavelength, and a value for a range is a mean over photon energy. The dip is the lowest clear local minimum from 390 to 750 nm, and its place is only rough.", "The lowest plasmon is taken as the first energy at which ε₁ rises through zero with an ε₂ under 2, or under 5 if that zero is sharp. The strongest peak of energy loss can lie far higher. Over 8 eV ε₁ often grazes zero, so the plasmon can be many eV wide, and another zero could have counted. Its energy hasn't been tested against measurement.", "The remaining notes are on the crystal's structure and ground state.", "A real form can lie above another if it is made at high pressure or temperature. DFT can also misrank two forms, as r²SCAN puts rutile above anatase, and hcp Co above bcc."], "structure": {"cell": {"a": 5.306}, "sites": [["Nb", "6c", 0.25, 0, 0.5], ["In", "2a", 0, 0, 0]], "relaxed_in": "r²SCAN", "starting_structure": "a measured one from the Crystallography Open Database"}, "values": {"unscreened_plasma_energy_of_free_electrons_eV": 4.07, "lowest_plasmon_eV": 19.58, "interband_onset_eV": null, "reflectance_percent": {"450 nm": 58, "550 nm": 57, "633 nm": 63, "650 nm": 63}, "permittivity_at_633_nm": {"ε1": -6.0, "ε2": 27}, "dip_in_reflectance": {"wavelength_nm": 510, "reflectance_percent": 53}, "interband_ε2": {"0.5 eV": 117, "0.75 eV": 47, "1 eV": 21, "1.25 eV": 31, "1.5 eV": 33, "2 eV": 25, "3 eV": 20, "5 eV": 8.3}, "plasmonic_quality_−ε1/ε2_at_633_nm": 0.22, "colour_CIELAB": {"L*": 80, "a*": 5, "b*": 1, "C*": 5}, "sunlight_absorbed_by_an_opaque_piece_percent": 37, "daylight_through_a_10_nm_film_percent": 19, "absorption_of_a_small_sphere_in_water_um2_per_um3": {"400 to 700 nm": 12, "700 to 1350 nm": 4.5}, "mean_interband_ε2_from_800_to_2500_nm": 42}, "ground_state": {"method": "r²SCAN", "program": "dft", "energy_above_hull_meV_per_atom": 33, "magnetic_order": "none"}, "notes_on_the_results": {"notes": ["The mean ε₁ first rises through zero at 1.12 eV, but with an ε₂ of 26 that is too damped to count as a plasmon. The lowest zero that is sharp, or has little loss, is the plasmon at 19.58 eV.", "Up to 8 eV, the mean ε₂ of the transitions between bands has local peaks of 34 at 1.6 eV and 9.9 at 5.8 eV. It is already over 1 at 0.3 eV, the lowest energy that is looked at, so no onset is given. A clear window, in which it stays under 1 just above the plasmon, is looked for only where the plasmon lies under 5 eV.", "The absorption of a small sphere of it in water has no strong, clear peak between 0.5 and 5 eV, but rises to 65 μm² per μm³ by 5 eV. The sphere's plasmon needs ε₁ near −3.5 and a small ε₂.", "The remaining notes are on the crystal's structure and ground state.", "The crystal lies 33 meV per atom above another structure of this formula, one from Alexandria in space group P4/mmm."]}, "run_times": {"this_property": ["r²SCAN single point with independent-particle optics (8 atoms, 500 k-points, 74 empty bands): 1.9 min on 4 vCPUs (AMD EPYC)."]}}